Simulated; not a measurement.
{"formula": "Sc2Ru5SiB2", "space_group": "P4/mbm", "property": "plasma frequency and Fermi velocity", "method": {"name": "r²SCAN", "program": "The DFT code and BoltzTraP2 26.3.1", "known_error": "In our tests on 28 metals, its plasma frequencies missed the measured ones by 13% in the median and were mostly too high, most of all in the magnets Fe and FeSn, at 1.7 and 2.6 times the measured."}, "notes": ["BoltzTraP2 interpolated the bands from 1380 irreducible k-points. The sums over the Fermi surface are at 300 K, without spin–orbit coupling. The plasma frequency is Drude's, unscreened. All electrons are taken to have one mean free path λ, which isn't calculated. Correlations that make electrons heavier are left out."], "values": {"plasma_frequency_eV": 3.73, "rms_fermi_velocity_1e5_m_per_s": 2.92, "resistivity_times_mean_free_path_1e-16_ohm_m2": 12.0, "lowest_plasma_frequency_eV": 2.74, "highest_plasma_frequency_eV": 5.18, "resistivity_times_mean_free_path_along_best_axis_1e-16_ohm_m2": 7.15, "resistivity_times_mean_free_path_along_worst_axis_1e-16_ohm_m2": 18.1}, "structure": {"cell": {"a": 9.245, "c": 2.986}, "sites": [["Sc", "4g", 0.1744, 0.6744, 0], ["Ru", "2c", 0, 0.5, 0.5], ["Ru", "8j", 0.0699, 0.2099, 0.5], ["Si", "2a", 0, 0, 0], ["B", "4g", 0.3751, 0.8751, 0]], "relaxed_in": "r²SCAN", "starting_structure": "a calculated one from the Alexandria database"}, "ground_state": {"method": "r²SCAN", "program": "dft", "energy_above_hull_meV_per_atom": 0, "magnetic_order": "none"}, "notes_on_the_results": {"notes": ["The plasma frequency is 2.74 eV in the ab plane and 5.18 along c, with a root mean square of 3.73. On their own k-mesh, these sums have 0.80 states per eV and atom at the Fermi level.", "The resistivity times λ is 18.1 × 10⁻¹⁶ Ω m² in the ab plane and 7.15 along c, with a harmonic mean of 12.0."]}, "run_times": {"this_property": ["r²SCAN single point with band energies, 10 runs (20 atoms, 162 k-points): from 10 s (bands at 45 k-points) to 51 s (bands at 690 k-points) on 16 vCPUs (AMD EPYC), summing to 5.2 min.", "BoltzTraP2, band interpolation and Boltzmann transport, 5 runs (20 atoms): from 4 s (13 bands, 45 irreducible k-points) to 17 s (14 bands, 1,380 irreducible k-points) on 4 vCPUs (Intel Xeon), summing to 37 s.", "Together these used 86 vCPU-minutes."]}}